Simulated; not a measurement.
{"series": "interstitial H in a stack of SiO₂ on 4H-SiC(1-100), by its depth at interface 2, 4H-SiC(1-100) under SiO₂", "what_changes": "its depth, and with it the local bonds and strain, and the potential of any built-in field, which in a glass is an accident of this small cell", "about": "These values are gathered from the members' own records, and the series may have further members that aren't given here. A pair of members is compared in the methods that have both. The methods disagree on it if two put it in opposite orders, each by more than any stated margin, and it's otherwise too close to tell if one is within that margin. Signs are counted likewise. A percentage is null where the mean size is within the margin. Agreement between methods doesn't show that they're right.", "quantities": [{"quantity": "the formation energy of charge +1, in eV, with atoms exchanged with their elements and the Fermi level at the valence edge of 4H-SiC"}, {"quantity": "the level +1/0, in eV over the valence edge of 4H-SiC", "methods_and_checks": ["Plane-wave PAW DFT, with waves that fade out about a cutoff of 510 eV and end at 561, the one k-point (¼, ¼, ¼) and 0.01 eV of Gaussian smearing. The meta-GGA r²SCAN and the screened hybrid HSE06 each relaxed all the atoms, at a fixed lattice. Each cell is a periodic stack of 200 to 350 atoms or so, and a charge's images are corrected for in a model of layered dielectrics. Each charge has the lowest form that a search found near that site with the charge kept at the defect. Where a level lies outside the stack's gap, one of its charges is only metastable, and may lie several eV over a form that gives its carrier to the bands. A layer's band edges are calculated apart, in the same functional on a k-mesh, and lined up by the potential at its inner atoms. They are the bulk material's, and lack a thin layer's confinement, though a monolayer's are those of the lone sheet. A crystal's have r²SCAN's shift from spin–orbit coupling, which nothing else has, and a glass's lie in the tails of its bands. Against 10 measured levels of dangling bonds at Si and SiC under SiO₂, HSE06 was 0.58 eV off on average (28% of the gap). That failed our check, as it did no better between like cases than predicting no change. On Si its +1/0 levels were on average 0.31 eV too low (28%), and its 0/−1 levels 0.13 eV too high (12%). On SiC those of a C adatom over a second-layer C, which may not be the measured centre, were 2.01 eV too high (62%). On the hollow site, which was tried afterwards, its +1/0 level was 0.43 eV too low (13%), and its 0/−1 level 0.92 eV too high (28%). Against 46 measured levels of main-group defects in bulk crystals, placed in the middle of such stacks' channels, HSE06 gave a value for 43, and was 0.13 eV off on average (7% of the gap). That missed our marks, but beat predicting no change between like cases. Against 24 measured levels of transition metals placed likewise, HSE06 was 0.18 eV off on average (13% of the gap). That passed our check. Against 9 measured levels in insulators, which are less surely assigned, HSE06 gave a value for 7, and was 0.54 eV off on average (8% of the insulator's calculated gap), mostly too low. That missed our marks, but beat predicting no change between like cases. Against 36 measured valence offsets at insulators, HSE06 was 0.73 eV off on average (36% of their size), mostly too low. That missed our marks, but beat predicting no change between like cases. HSE06's isotropic hyperfine couplings were a median of 22% from 9 measured ones. That missed our marks, but beat predicting no change between like cases."], "members": [{"member": "in charge +1, 6.1 Å into the amorphous SiO₂ from interface 1, 4H-SiC(1-100) under SiO₂; in charge 0, 5.6 Å into the amorphous SiO₂ from interface 2, 4H-SiC(1-100) under SiO₂ (started beside O199)", "note": "In HSE06 these two charges are never the lowest together. In HSE06 these atoms have left their sites in the clean stack, by up to 1.8 Å: in charge −1, O234. The energies and levels of such a charge include that rearrangement. In HSE06's charge −1 the defect's rebonding has left C6 short of a bond, about 5 Å away and 0.4 Å into the 4H-SiC from interface 2, 4H-SiC(1-100) under SiO₂. A carrier on such an atom counts as staying at the defect, but the place given and the model of the images don't follow it there. In HSE06's charge −1 one of the interface's own C–O bonds has broken (C6–O234), which takes up to two electrons. A level that breaks it may be the stack's own, and not the defect's. In HSE06's charge 0 and −1 the H is no atom or hydride, but still a proton on an anion, and each electron beyond charge +1 lies on the stack's own atoms beside it. A cell of twice the area moves HSE06's energy of charge −1 by +0.33 eV, so the values aren't converged to better than that.", "HSE06": 2.78, "HISS": 3.23, "TASK": 2.14, "r²SCAN": 2.24}, {"member": "in charge +1, 1.3 Å into the amorphous SiO₂ from interface 2, 4H-SiC(1-100) under SiO₂; in charge 0, 1.8 Å into the amorphous SiO₂ from interface 2, 4H-SiC(1-100) under SiO₂ (started beside O258)", "note": "In HSE06's charge 0 the H is no atom or hydride, but still a proton on an anion, and each electron beyond charge +1 lies on the stack's own atoms beside it. A cell of twice the area moves HSE06's energy of charge −1 by +0.25 eV, so the values aren't converged to better than that.", "HSE06": 0.93, "HISS": 1.12, "TASK": 0.17, "r²SCAN": 0.33}, {"member": "in charge +1, 1.3 Å into the amorphous SiO₂ from interface 2, 4H-SiC(1-100) under SiO₂; in charge 0, 1.8 Å into the amorphous SiO₂ from interface 2, 4H-SiC(1-100) under SiO₂ (started beside O248)", "note": "In HSE06's charge 0 and −1 one of the interface's own C–O bonds has broken (C6–O234), which takes up to two electrons. A level that breaks it may be the stack's own, and not the defect's. In HSE06's charge 0 and −1 the H is no atom or hydride, but still a proton on an anion, and each electron beyond charge +1 lies on the stack's own atoms beside it.", "HSE06": 0.93, "TASK": 0.16, "r²SCAN": 0.33}, {"member": "in charge +1, 1.3 Å into the amorphous SiO₂ from interface 2, 4H-SiC(1-100) under SiO₂; in charge 0, 1.8 Å into the amorphous SiO₂ from interface 2, 4H-SiC(1-100) under SiO₂ (started beside C6)", "note": "In HSE06's charge 0 the H is no atom or hydride, but still a proton on an anion, and each electron beyond charge +1 lies on the stack's own atoms beside it. A cell of twice the area moves HSE06's energy of charge −1 by +0.25 eV, so the values aren't converged to better than that.", "HSE06": 0.93, "TASK": 0.17, "r²SCAN": 0.33}, {"member": "in charge +1, 1.3 Å into the amorphous SiO₂ from interface 2, 4H-SiC(1-100) under SiO₂; in charge 0, 1.8 Å into the amorphous SiO₂ from interface 2, 4H-SiC(1-100) under SiO₂ (started beside O232)", "note": "In HSE06's charge 0 and −1 one of the interface's own C–O bonds has broken (C6–O234), which takes up to two electrons. A level that breaks it may be the stack's own, and not the defect's. In HSE06's charge 0 and −1 the H is no atom or hydride, but still a proton on an anion, and each electron beyond charge +1 lies on the stack's own atoms beside it.", "HSE06": 0.93, "HISS": 1.12, "TASK": 0.17, "r²SCAN": 0.33}, {"member": "in charge +1, 1.8 Å into the 4H-SiC from interface 2, 4H-SiC(1-100) under SiO₂; in charge 0, 1.8 Å into the 4H-SiC from interface 2, 4H-SiC(1-100) under SiO₂ (started beside C31)", "note": "In HSE06 these atoms have left their sites in the clean stack, by up to 1.8 Å: in charge 0 and −1, O252. The energies and levels of such a charge include that rearrangement. In HSE06's charge 0 and −1 one of the interface's own C–O bonds has broken (C8–O252), which takes up to two electrons. A level that breaks it may be the stack's own, and not the defect's. In HSE06's charge +1, 0 and −1 one of the stack's own H atoms has left its bond (Si7–H164), which makes another defect. Its energy and levels include that reaction.", "HSE06": 0.91, "HISS": 1.12, "TASK": 0.15, "r²SCAN": 0.3}, {"member": "in charge +1, 6.2 Å into the 4H-SiC from interface 2, 4H-SiC(1-100) under SiO₂; in charge 0, 5.6 Å into the 4H-SiC from interface 2, 4H-SiC(1-100) under SiO₂ (started beside C71)", "note": "In HSE06 these two charges are never the lowest together.", "HSE06": 2.38, "HISS": 2.8, "TASK": 2.2, "r²SCAN": 1.92}]}, {"quantity": "the formation energy of charge 0, in eV, with atoms exchanged with their elements"}, {"quantity": "the level +1/−1, in eV over the valence edge of 4H-SiC", "methods_and_checks": ["Plane-wave PAW DFT, with waves that fade out about a cutoff of 510 eV and end at 561, the one k-point (¼, ¼, ¼) and 0.01 eV of Gaussian smearing. The meta-GGA r²SCAN and the screened hybrid HSE06 each relaxed all the atoms, at a fixed lattice. Each cell is a periodic stack of 200 to 350 atoms or so, and a charge's images are corrected for in a model of layered dielectrics. Each charge has the lowest form that a search found near that site with the charge kept at the defect. Where a level lies outside the stack's gap, one of its charges is only metastable, and may lie several eV over a form that gives its carrier to the bands. A layer's band edges are calculated apart, in the same functional on a k-mesh, and lined up by the potential at its inner atoms. They are the bulk material's, and lack a thin layer's confinement, though a monolayer's are those of the lone sheet. A crystal's have r²SCAN's shift from spin–orbit coupling, which nothing else has, and a glass's lie in the tails of its bands. Against 10 measured levels of dangling bonds at Si and SiC under SiO₂, HSE06 was 0.58 eV off on average (28% of the gap). That failed our check, as it did no better between like cases than predicting no change. On Si its +1/0 levels were on average 0.31 eV too low (28%), and its 0/−1 levels 0.13 eV too high (12%). On SiC those of a C adatom over a second-layer C, which may not be the measured centre, were 2.01 eV too high (62%). On the hollow site, which was tried afterwards, its +1/0 level was 0.43 eV too low (13%), and its 0/−1 level 0.92 eV too high (28%). Against 46 measured levels of main-group defects in bulk crystals, placed in the middle of such stacks' channels, HSE06 gave a value for 43, and was 0.13 eV off on average (7% of the gap). That missed our marks, but beat predicting no change between like cases. Against 24 measured levels of transition metals placed likewise, HSE06 was 0.18 eV off on average (13% of the gap). That passed our check. Against 9 measured levels in insulators, which are less surely assigned, HSE06 gave a value for 7, and was 0.54 eV off on average (8% of the insulator's calculated gap), mostly too low. That missed our marks, but beat predicting no change between like cases. Against 36 measured valence offsets at insulators, HSE06 was 0.73 eV off on average (36% of their size), mostly too low. That missed our marks, but beat predicting no change between like cases. HSE06's isotropic hyperfine couplings were a median of 22% from 9 measured ones. That missed our marks, but beat predicting no change between like cases."], "members": [{"member": "in charge +1, 6.1 Å into the amorphous SiO₂ from interface 1, 4H-SiC(1-100) under SiO₂; in charge −1, 4.1 Å into the amorphous SiO₂ from interface 2, 4H-SiC(1-100) under SiO₂ (started beside O199)", "note": "In HSE06 these atoms have left their sites in the clean stack, by up to 1.8 Å: in charge −1, O234. The energies and levels of such a charge include that rearrangement. In HSE06's charge −1 the defect's rebonding has left C6 short of a bond, about 5 Å away and 0.4 Å into the 4H-SiC from interface 2, 4H-SiC(1-100) under SiO₂. A carrier on such an atom counts as staying at the defect, but the place given and the model of the images don't follow it there. In HSE06's charge −1 one of the interface's own C–O bonds has broken (C6–O234), which takes up to two electrons. A level that breaks it may be the stack's own, and not the defect's. In HSE06's charge 0 and −1 the H is no atom or hydride, but still a proton on an anion, and each electron beyond charge +1 lies on the stack's own atoms beside it. A cell of twice the area moves HSE06's energy of charge −1 by +0.33 eV, so the values aren't converged to better than that.", "HSE06": 1.22, "HISS": 1.57, "TASK": 0.55}, {"member": "in charge +1, 6.2 Å into the 4H-SiC from interface 2, 4H-SiC(1-100) under SiO₂; in charge −1, 4.7 Å into the 4H-SiC from interface 2, 4H-SiC(1-100) under SiO₂ (started beside C71)", "HSE06": 1.77, "HISS": 2.12, "TASK": 1.44, "r²SCAN": 1.35}]}, {"quantity": "the level 0/−1, in eV over the valence edge of 4H-SiC", "methods_and_checks": ["Plane-wave PAW DFT, with waves that fade out about a cutoff of 510 eV and end at 561, the one k-point (¼, ¼, ¼) and 0.01 eV of Gaussian smearing. The meta-GGA r²SCAN and the screened hybrid HSE06 each relaxed all the atoms, at a fixed lattice. Each cell is a periodic stack of 200 to 350 atoms or so, and a charge's images are corrected for in a model of layered dielectrics. Each charge has the lowest form that a search found near that site with the charge kept at the defect. Where a level lies outside the stack's gap, one of its charges is only metastable, and may lie several eV over a form that gives its carrier to the bands. A layer's band edges are calculated apart, in the same functional on a k-mesh, and lined up by the potential at its inner atoms. They are the bulk material's, and lack a thin layer's confinement, though a monolayer's are those of the lone sheet. A crystal's have r²SCAN's shift from spin–orbit coupling, which nothing else has, and a glass's lie in the tails of its bands. Against 10 measured levels of dangling bonds at Si and SiC under SiO₂, HSE06 was 0.58 eV off on average (28% of the gap). That failed our check, as it did no better between like cases than predicting no change. On Si its +1/0 levels were on average 0.31 eV too low (28%), and its 0/−1 levels 0.13 eV too high (12%). On SiC those of a C adatom over a second-layer C, which may not be the measured centre, were 2.01 eV too high (62%). On the hollow site, which was tried afterwards, its +1/0 level was 0.43 eV too low (13%), and its 0/−1 level 0.92 eV too high (28%). Against 46 measured levels of main-group defects in bulk crystals, placed in the middle of such stacks' channels, HSE06 gave a value for 43, and was 0.13 eV off on average (7% of the gap). That missed our marks, but beat predicting no change between like cases. Against 24 measured levels of transition metals placed likewise, HSE06 was 0.18 eV off on average (13% of the gap). That passed our check. Against 9 measured levels in insulators, which are less surely assigned, HSE06 gave a value for 7, and was 0.54 eV off on average (8% of the insulator's calculated gap), mostly too low. That missed our marks, but beat predicting no change between like cases. Against 36 measured valence offsets at insulators, HSE06 was 0.73 eV off on average (36% of their size), mostly too low. That missed our marks, but beat predicting no change between like cases. HSE06's isotropic hyperfine couplings were a median of 22% from 9 measured ones. That missed our marks, but beat predicting no change between like cases."], "members": [{"member": "in charge 0, 5.6 Å into the amorphous SiO₂ from interface 2, 4H-SiC(1-100) under SiO₂; in charge −1, 4.1 Å into the amorphous SiO₂ from interface 2, 4H-SiC(1-100) under SiO₂ (started beside O199)", "note": "In HSE06 these two charges are never the lowest together. In HSE06 these atoms have left their sites in the clean stack, by up to 1.8 Å: in charge −1, O234. The energies and levels of such a charge include that rearrangement. In HSE06's charge −1 the defect's rebonding has left C6 short of a bond, about 5 Å away and 0.4 Å into the 4H-SiC from interface 2, 4H-SiC(1-100) under SiO₂. A carrier on such an atom counts as staying at the defect, but the place given and the model of the images don't follow it there. In HSE06's charge −1 one of the interface's own C–O bonds has broken (C6–O234), which takes up to two electrons. A level that breaks it may be the stack's own, and not the defect's. In HSE06's charge 0 and −1 the H is no atom or hydride, but still a proton on an anion, and each electron beyond charge +1 lies on the stack's own atoms beside it. A cell of twice the area moves HSE06's energy of charge −1 by +0.33 eV, so the values aren't converged to better than that.", "HSE06": -0.34, "HISS": -0.09, "TASK": -1.04, "r²SCAN": -0.76}, {"member": "in charge 0, 1.8 Å into the amorphous SiO₂ from interface 2, 4H-SiC(1-100) under SiO₂; in charge −1, 1.2 Å into the amorphous SiO₂ from interface 2, 4H-SiC(1-100) under SiO₂ (started beside O248)", "note": "In HSE06's charge 0 and −1 one of the interface's own C–O bonds has broken (C6–O234), which takes up to two electrons. A level that breaks it may be the stack's own, and not the defect's. In HSE06's charge 0 and −1 the H is no atom or hydride, but still a proton on an anion, and each electron beyond charge +1 lies on the stack's own atoms beside it."}, {"member": "in charge 0, 1.8 Å into the amorphous SiO₂ from interface 2, 4H-SiC(1-100) under SiO₂; in charge −1, 1.2 Å into the amorphous SiO₂ from interface 2, 4H-SiC(1-100) under SiO₂ (started beside O232)", "note": "In HSE06's charge 0 and −1 one of the interface's own C–O bonds has broken (C6–O234), which takes up to two electrons. A level that breaks it may be the stack's own, and not the defect's. In HSE06's charge 0 and −1 the H is no atom or hydride, but still a proton on an anion, and each electron beyond charge +1 lies on the stack's own atoms beside it."}, {"member": "in charge 0, 1.8 Å into the amorphous SiO₂ from interface 2, 4H-SiC(1-100) under SiO₂; in charge −1, 0.7 Å into the amorphous SiO₂ from interface 2, 4H-SiC(1-100) under SiO₂ (started beside C6)", "note": "In HSE06's charge 0 the H is no atom or hydride, but still a proton on an anion, and each electron beyond charge +1 lies on the stack's own atoms beside it. A cell of twice the area moves HSE06's energy of charge −1 by +0.25 eV, so the values aren't converged to better than that.", "HSE06": 0.95, "HISS": 1.41, "TASK": 0.49, "r²SCAN": 0.56}, {"member": "in charge 0, 1.8 Å into the amorphous SiO₂ from interface 2, 4H-SiC(1-100) under SiO₂; in charge −1, 0.7 Å into the amorphous SiO₂ from interface 2, 4H-SiC(1-100) under SiO₂ (started beside O258)", "note": "In HSE06's charge 0 the H is no atom or hydride, but still a proton on an anion, and each electron beyond charge +1 lies on the stack's own atoms beside it. A cell of twice the area moves HSE06's energy of charge −1 by +0.25 eV, so the values aren't converged to better than that.", "HSE06": 0.95, "HISS": 1.41, "TASK": 0.49, "r²SCAN": 0.55}, {"member": "in charge 0, 1.8 Å into the 4H-SiC from interface 2, 4H-SiC(1-100) under SiO₂; in charge −1, 1.8 Å into the 4H-SiC from interface 2, 4H-SiC(1-100) under SiO₂ (started beside C31)", "note": "In HSE06 these atoms have left their sites in the clean stack, by up to 1.8 Å: in charge 0 and −1, O252. The energies and levels of such a charge include that rearrangement. In HSE06's charge 0 and −1 one of the interface's own C–O bonds has broken (C8–O252), which takes up to two electrons. A level that breaks it may be the stack's own, and not the defect's. In HSE06's charge +1, 0 and −1 one of the stack's own H atoms has left its bond (Si7–H164), which makes another defect. Its energy and levels include that reaction.", "HSE06": 2.03, "HISS": 2.5, "TASK": 1.65, "r²SCAN": 1.67}, {"member": "in charge 0, 5.6 Å into the 4H-SiC from interface 2, 4H-SiC(1-100) under SiO₂; in charge −1, 4.7 Å into the 4H-SiC from interface 2, 4H-SiC(1-100) under SiO₂ (started beside C71)", "note": "In HSE06 these two charges are never the lowest together.", "HSE06": 1.16, "HISS": 1.45, "TASK": 0.68, "r²SCAN": 0.77}]}, {"quantity": "the formation energy of charge −1, in eV, with atoms exchanged with their elements and the Fermi level at the valence edge of 4H-SiC"}]}